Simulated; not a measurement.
{"formula": "KGeH3", "space_group": "Pnma", "property": "refractive index and optical absorption", "method": {"name": "r²SCAN by independent particles, moved to HSE06's gap, without excitons, local fields, phonons or spin–orbit coupling", "program": "dft", "known_error": "In our tests on 54 crystals with direct gaps over 1.2 eV, it missed the refractive index measured below the gap by 3% on average, while Abbe numbers were about a quarter too high, and absorption near the edge was often only half the measured."}, "notes": ["The onsets share the error of HSE06's gap. In our tests on 150 semiconductors to which it gave 1 to 4 eV, HSE06 missed the measured gap by 0.3 eV on average, and was up to about 1 eV too narrow in ionic ones.", "The remaining notes are on the crystal's structure and ground state.", "The gap in r²SCAN is typically 20 to 30% too narrow, by our tests."], "structure": {"cell": {"a": 8.892, "b": 5.426, "c": 6.937}, "sites": [["K", "4c", 0.1837, 0.25, 0.1562], ["Ge", "4c", 0.0551, 0.25, 0.652], ["H", "4c", 0.3789, 0.25, 0.8065], ["H", "8d", 0.0836, 0.0375, 0.8091]], "relaxed_in": "r²SCAN", "starting_structure": "a guess, made by putting other elements into another crystal's structure, and relaxing or resizing it with learned potentials"}, "values": {"refractive_index_at_long_wavelengths": 1.91, "electronic_permittivity": 3.64, "refractive_index_at_589_nm": 2.0, "refractive_index_at_589_nm_by_polarisation": {"along a": 1.99, "along b": 2.02, "along c": 2.0}, "birefringence_at_long_wavelengths": 0.026, "birefringence_at_589_nm": 0.036, "abbe_number": 13, "onset_of_direct_absorption_at_1_per_μm_eV": 3.79, "onset_above_band_gap_eV": 0.05, "onset_of_direct_absorption_at_10_per_μm_eV": 3.92, "direct_absorption_at_589_nm_per_μm": 0, "efficiency_of_an_ideal_solar_cell_0.5_μm_thick_by_direct_absorption_percent": 0.3}, "ground_state": {"method": "r²SCAN", "program": "dft", "energy_above_hull_meV_per_atom": 0, "magnetic_order": "none"}, "notes_on_the_results": {"notes": ["Every transition is moved up by 0.40 eV, which makes the least direct gap 3.74 eV, as in HSE06. That is also its band gap.", "The transition across r²SCAN's least direct gap, at Γ, is weak: its Kane energy 2|p|²/m is 0.63 eV, as a mean over polarisations (0.00 along a, 0.00 along b and 1.9 along c). The first transition at that point whose mean Kane energy is 1 eV or more lies 0.06 eV higher.", "Some polarisation reaches 1 per μm at 3.77 eV, and at 3.86 eV all of them do, a spread of 0.09 eV. By axis, it is first reached at 3.77 eV along a, 3.81 eV along b and 3.86 eV along c.", "Up to 11 eV, the mean ε₂, smoothed by 0.1 eV, has peaks of 6.2 at 4.7 eV and 4.7 at 7.1 eV."]}, "run_times": {"this_property": ["HSE06 single point with band energies (20 atoms, 24 k-points, bands at 3 k-points): 9 s on 16 vCPUs (AMD EPYC).", "r²SCAN single point with independent-particle optics (20 atoms, 48 k-points, 24-point k-mesh for the optics, 120 bands, k·p interpolation between the k-points): 80 s on 4 vCPUs (Intel Xeon).", "r²SCAN single point with independent-particle optics (20 atoms, 48 k-points, 1 k-point for the optics, 34 empty bands): 23 s on 4 vCPUs (Intel Xeon).", "Together these used 9.3 vCPU-minutes."]}}